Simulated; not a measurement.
{"formula": "Bi2Ge3Te6", "space_group": "R-3m", "property": "band gap under pressure", "method": {"name": "r²SCAN+rVV10, from cells of slightly less and more volume with the shape and atoms relaxed, at 0 K", "program": "dft", "known_error": "In our tests of r²SCAN on nine mostly stiff crystals without moments, the gap's dE/d ln V was on average 1.0 eV from the measured one and its dE/dP 7 meV per GPa, though a soft crystal's error per GPa can be many times that."}, "notes": ["Its molecules, chains or layers are only weakly bound to one another, so the modulus, and any slope per GPa, is rough.", "The remaining notes are on the crystal's structure and ground state.", "The ground state's two gaps alone don't show whether spin–orbit coupling has inverted the bands.", "Without spin–orbit coupling, the gap in r²SCAN+rVV10 of a compound of Pb, Bi or Po can be far wider than the real one, as it is in PbTe and Bi₂Te₃.", "With spin–orbit coupling a gap in r²SCAN+rVV10 is usually too narrow, unless the bands are inverted, so it needn't be nearer the real one than the gap without."], "caution": "Some of these results are doubtful; see the notes after them.", "structure": {"cell": {"a": 4.282, "c": 62.696}, "sites": [["Bi", "6c", 0, 0, 0.4475], ["Ge", "3a", 0, 0, 0], ["Ge", "6c", 0, 0, 0.2795], ["Te", "6c", 0, 0, 0.0803], ["Te", "6c", 0, 0, 0.191], ["Te", "6c", 0, 0, 0.3602]], "relaxed_in": "r²SCAN+rVV10", "starting_structure": "a guess, made by putting other elements into another crystal's structure, and relaxing or resizing it with learned potentials"}, "values": {"gap_slope_with_pressure_meV_per_GPa": -159, "gap_slope_with_log_volume_eV": 5.71, "least_direct_gap_slope_with_log_volume_eV": 5.71, "hydrostatic_bulk_modulus_GPa": 36.0}, "ground_state": {"method": "r²SCAN+rVV10", "program": "dft", "energy_above_hull_meV_per_atom": 43, "band_gap_eV": 0.66, "band_gap_with_spin_orbit_eV": 0.06, "magnetic_order": "none"}, "notes_on_the_results": {"notes": ["With 2% less and more volume (steps of 0.02 in ln V), and the shape and atoms relaxed, the pressure changes by +0.80 and −0.64 GPa, which is a bulk modulus of 36.0 GPa. Each 1% of volume changes a by 0.23% and c by 0.54%.", "The r²SCAN+rVV10 gap changes by −121 meV when squeezed and by +107 meV when stretched, so dE/d ln V is 5.71 eV and dE/dP is −158.7 meV per GPa.", "The gap stays direct, so the least direct gap has nearly the same slope.", "Spin–orbit coupling more than halves the gap in r²SCAN+rVV10, so these values, which leave it out, may be far off."]}, "run_times": {"this_property": ["r²SCAN+rVV10 relaxation in a fixed cell, 7 runs (11 atoms, 169 k-points): from 12 s (4 steps) to 19 s (5 steps) on 16 vCPUs (AMD EPYC), summing to 1.8 min.", "r²SCAN+rVV10 single point with band energies, 3 runs (11 atoms, 100 k-points): from 11 s (bands at 15 k-points) to 13 s (bands at 16 k-points) on 4 vCPUs (AMD EPYC), summing to 37 s.", "Together these used 31 vCPU-minutes."]}}